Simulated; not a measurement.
{"formula": "PtSc7Cl12", "space_group": "R-3", "property": "relaxed structure and formation energy", "method": {"name": "r²SCAN", "program": "dft", "known_error": "On oxides and halides in our tests, it missed measured formation enthalpies by 0.07 eV per atom and volumes by 1% on average. Its competing phases and elements may have used any of our builds. Put on one zero, their energies agreed within 0.13 meV per atom in nine of ten, but about one magnetic run in fifty ended in another state."}, "notes": ["A learned potential took the relaxation's first steps, and DFT finished it. No distortion of lower symmetry was looked for, except any that an order of spins or orbitals brings, so the crystal may be unstable against one.", "The values with spin–orbit coupling rest on a further run, with no atom moved and the spins started along c. All the others leave it out.", "The hull is built from a list of measured and predicted phases of these elements, in the same method. Most of those were relaxed by a learned potential and then loosely by DFT, which in a few left the potential's cell as it was.", "In our tests the cohesive energies of 22 transition metals missed by 0.4 eV per atom on average, and a compound carries its elements' errors in proportion.", "A label such as Sc1 counts that element's sites, in the structure's order.", "The formation energy is relative to fcc Pt, hcp Sc (ferromagnetic in r²SCAN, unlike the real metal; the moments lower that metal by about 40 meV per Sc atom) and Cl₂ molecules.", "Our list of phases has no other structure of this formula, so none was compared.", "r²SCAN can choose the wrong magnetic order, or give one to a crystal that really has none."], "caution": "Some of these results are doubtful; see the notes after them.", "structure": {"cell": {"a": 13.426, "c": 9.17}, "sites": [["Pt", "3a", 0, 0, 0], ["Sc", "3b", 0, 0, 0.5], ["Sc", "18f", 0.045, 0.1713, 0.8418], ["Cl", "18f", 0.0238, 0.5841, 0.6578], ["Cl", "18f", 0.048, 0.175, 0.3373]], "relaxed_in": "r²SCAN", "before_relaxation": {"source": "a guess, made by putting other elements into another crystal's structure, and relaxing or resizing it with learned potentials", "space_group": "R-3", "cell": {"a": 13.47, "c": 9.202}, "sites": [["Pt", "3a", 0, 0, 0], ["Sc", "3b", 0, 0, 0.5], ["Sc", "18f", 0.0462, 0.1714, 0.8423], ["Cl", "18f", 0.0224, 0.5846, 0.6561], ["Cl", "18f", 0.0484, 0.1725, 0.3415]]}}, "values": {"formation_energy_eV_per_atom": -2.139, "energy_above_hull_meV_per_atom": 0, "cohesive_energy_eV_per_atom": 4.61, "band_gap_eV": 0.31, "gap_is_direct": false, "least_direct_gap_eV": 0.37, "density_g_per_cm3": 3.25, "volume_Å3_per_atom": 23.86, "magnetic_order": "ferromagnetic", "kind_of_order_is_decided_in_this_method": false, "net_moment_μB_per_formula_unit": 1.0, "formation_energy_with_spin_orbit_eV_per_atom": -2.14, "band_gap_with_spin_orbit_eV": 0.3, "dimensions_of_bonding": 3, "is_polar": false, "nearest_neighbours_Å": {"Pt–Sc": 2.52, "Sc–Cl": 2.58}, "neighbours": {"Pt": "6 Sc at 2.52 Å [octahedron]", "Sc1": "6 Cl at 2.58 Å [ScCl₆ octahedron]", "Sc2": "1 Pt at 2.52 Å and 5 Cl at 2.60 to 2.68 Å", "Cl1": "3 Sc (1 at 2.60, 1 at 2.67 and 1 at 2.68 Å)", "Cl2": "3 Sc (1 at 2.58, 1 at 2.64 and 1 at 2.67 Å)"}, "shortest_distances_of_other_pairs_Å": {"Sc–Sc": 3.56}, "lowest_mixture_of_other_formulas": [{"formula": "Pt2Sc7Cl10", "space_group": "C2/m", "share_of_atoms": 0.475, "formation_energy_eV_per_atom": -2.047, "structure_is_by_analogy": true}, {"formula": "Sc2Cl3", "space_group": "Pbam", "share_of_atoms": 0.292, "formation_energy_eV_per_atom": -2.037, "structure_is_from": "our own calculations"}, {"formula": "ScCl3", "space_group": "R-3", "share_of_atoms": 0.233, "formation_energy_eV_per_atom": -2.446, "structure_is_from": "the Materials Project"}], "energy_above_that_mixture_meV_per_atom": -2}, "notes_on_the_results": {"notes": ["Through its 6 Cl, Sc1 shares edges with 6 Sc. Through its 5 Cl, Sc2 shares edges with 2 Sc, and corners with 6 Sc (Sc–Cl–Sc 85 to 179°). That count leaves out Pt.", "The relaxed crystal is itself among the listed phases, one built by analogy with a form of NiSc₇Br₁₂.", "The magnetic order is undecided, since the lowest states are too close to rank with confidence. The spins lie 8.3 Å or more apart and hardly couple, so they would be paramagnetic at all but the lowest temperatures.", "The band gap is indirect, from the zone-boundary point k = (0, 1, 0.5) to the zone-boundary point k = (0.5, 0.5, 0). Both edges of the gap belong to the majority spin. The least direct gap within one spin lies at the zone-boundary point k = (0.5, 0.5, 0). Here k is in the reciprocal axes of the conventional cell.", "Spin–orbit coupling changes the gap by at most a third, and on average narrows the direct gaps by under a third of the least one, so the bands are taken not to be inverted by it.", "Without a U, the gap in r²SCAN of a compound with moments on an open d shell can be several times too narrow."]}, "run_times": {"relaxation_and_ground_state": ["The learned potential PET-MAD, first guess at the structure, which DFT may not use (20 atoms): 9 s on 4 vCPUs (AMD EPYC).", "r²SCAN single point, 2 runs (20 atoms): 13 s (54 k-points, light settings) and 26 s (3×3×3 k-mesh, spin-polarised) on 4 vCPUs (Intel Xeon).", "r²SCAN single point, 8 runs (spin-polarised): from 10 s (20 atoms, 4×4×4 k-mesh, light settings) to 2.9 min (40 atoms, 64 k-points) on 16 vCPUs (Intel Xeon), summing to 6.0 min.", "r²SCAN relaxation (20 atoms, 54 k-points, spin-polarised, 5 steps): 39 s on 16 vCPUs (Intel Xeon).", "r²SCAN single point with band energies, 3 runs (20 atoms, spin-polarised): from 19 s (3×3×3 k-mesh, bands at 12 k-points) to 35 s (128 k-points, bands at 44 k-points) on 16 vCPUs (Intel Xeon), summing to 86 s.", "r²SCAN+SOC single point with band energies, 2 runs (20 atoms, 3×3×3 k-mesh): 36 s (with a search for the band edges over many further k-points) and 38 s (bands at 12 k-points) on 16 vCPUs (Intel Xeon).", "Together these used 2.5 vCPU-hours."]}}